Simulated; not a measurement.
{"formula": "Y2Pt4GaSn3", "space_group": "P-4m2", "property": "vacancy", "of": {"defect": "Pt vacancy", "charge": 0}, "method": {"name": "r²SCAN supercell, relaxed in a fixed cell", "program": "dft", "known_error": "In 25 pure metals the vacancy's energy was 0.3 eV from the measured one on average and up to 1.1 eV off; no alloy or metallic compound was checked, and of magnetic compounds only two oxides, whose O vacancies were 0.3 and 0.9 eV too high."}, "notes": ["An element's sites are numbered in the order in which the structure lists them.", "The values leave out spin–orbit coupling."], "values": {"formation_energy_with_its_atom_put_in_its_element_eV": null, "element_as": null, "change_of_net_moment_muB": null}, "structure": {"cell": {"a": 4.392, "c": 10.838}, "sites": [["Y", "2g", 0, 0.5, 0.254], ["Pt", "1a", 0, 0, 0], ["Pt", "1b", 0.5, 0.5, 0], ["Pt", "2g", 0, 0.5, 0.6289], ["Ga", "1c", 0.5, 0.5, 0.5], ["Sn", "1d", 0, 0, 0.5], ["Sn", "2g", 0, 0.5, 0.8648]], "relaxed_in": "r²SCAN", "starting_structure": "a guess, made by putting other elements into a known structure and scaling its cell"}, "ground_state": {"method": "r²SCAN", "program": "dft", "energy_above_hull_meV_per_atom": 109, "magnetic_order": "none"}, "notes_on_the_results": {"notes": ["Its energy isn't settled. One Pt lies 6.9 Å away, about as far as the supercell reaches, yet its bond to one Pt, which is 4.4 Å from the defect, goes from 3.11 to 3.73 Å. So the distortion may be that of the defect and its copies together, and a lone one's may differ. In a supercell of 50 atoms that repeats every 9.8 Å, the calculation gave 0.29 eV for the vacancy on Pt2, against fcc Pt (space group Fm-3m). The vacancy is set against the supercell relaxed without it, which lies 0.20 eV under the undistorted crystal. A lone vacancy's energy in this crystal may be very different, so nothing here counts as a value. A learned potential (PET-OMat) finds the crystal itself ready to distort, as DFT does, so DFT started from the undistorted crystal. Other minima weren't looked for, and one may be lower."]}, "run_times": {"this_property": ["The learned potential PET-OMat, relaxations of a supercell with a vacancy (49 atoms, 3 defect positions): 60 s on 16 vCPUs (AMD EPYC).", "r²SCAN relaxation in a fixed cell, 4 runs (18 k-points): from 97 s (50 atoms, 9 steps) to 4.7 min (49 atoms, 12 steps) on 16 vCPUs, summing to 12 min.", "r²SCAN single point, 9 runs: from 56 s (49 atoms, 18 k-points, spin-polarised) to 5.6 min (50 atoms, 144 k-points) on 16 vCPUs, summing to 21 min.", "r²SCAN single point, 2 runs (10 atoms): 32 s (90 k-points) and 4.8 min (720 k-points) on 4 vCPUs (Intel Xeon).", "Together these used 9.4 vCPU-hours.", "Its runs, timed or not, include those on the perfect crystal, but not any shared ones behind its element's energy."]}}